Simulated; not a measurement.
{"formula": "Cs3IrF6", "space_group": "C2/m", "property": "band gap", "method": {"name": "HSE06, without phonons or spin–orbit coupling, but for the values that name the coupling", "program": "dft", "known_error": "We have no test on such crystals, and in our tests on nine compounds of Pd, Pt or Ir without moments, none an oxide, fluoride or chloride, HSE06 missed the measured gap by 0.3 eV on average, either way."}, "notes": ["If this gap lies between the filled and the empty d levels of Ir, excitations within that shell can absorb light far below it.", "The change that spin–orbit coupling makes to the gap is from HSE06 made self-consistent with it.", "Coordinates of k are in the reciprocal axes of the conventional cell."], "structure": {"cell": {"a": 11.381, "b": 6.5, "c": 6.986, "beta": 123.42}, "sites": [["Cs", "2a", 0, 0, 0], ["Cs", "4i", 0.2377, 0, 0.7321], ["Ir", "2d", 0, 0.5, 0.5], ["F", "4i", 0.2985, 0, 0.2256], ["F", "8j", 0.0433, 0.2823, 0.3412]], "relaxed_in": "r²SCAN", "starting_structure": "a calculated one from the Alexandria database"}, "values": {"band_gap_eV": 4.68, "gap_type": "indirect", "valence_top_at": "zone-boundary point k = (1, 0, −0.5)", "conduction_bottom_at": "Γ", "least_direct_gap_eV": 4.74, "least_direct_gap_at": "Γ", "band_gap_with_spin_orbit_eV": 4.24, "least_direct_gap_with_spin_orbit_eV": 4.28}, "ground_state": {"method": "r²SCAN", "program": "dft", "energy_above_hull_meV_per_atom": 8, "band_gap_eV": 3.08, "band_gap_with_spin_orbit_eV": 2.75, "magnetic_order": "none"}, "run_times": {"this_property": ["HSE06 single point with band energies, 2 runs (10 atoms): 9 s (3×3×3 k-mesh, bands at 6 k-points) and 18 s (16 k-points, bands at 1 k-point) on 16 vCPUs.", "HSE06+SOC single point with band energies (10 atoms, 16 k-points, bands at 1 k-point): 36 s on 16 vCPUs (Intel Xeon).", "Together these used 17 vCPU-minutes."]}}